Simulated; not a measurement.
{"formula": "C32H40N2S2", "space_group": "P-1", "property": "effective masses", "method": {"name": "r²SCAN+rVV10 without spin–orbit coupling or phonons, as the bare bands' conductivity masses, averaged over each edge's carriers at 300 K", "program": "The DFT code and BoltzTraP2 26.3.1", "known_error": "We have no test on crystals of molecules, whose masses depend strongly on the functional, and whose real carriers often hop as small polarons."}, "notes": ["A carrier's mass is the harmonic mean over directions.", "The distance to the next band is the least at one k-point, among the states within 0.1 eV of the edge.", "Values are capped at 50 mₑ. A heavier mass is only rough, and the interpolation's noise can make it far too light.", "Coordinates of k are in the reciprocal axes of the conventional cell."], "caution": "The crystal's structure or ground state is in some doubt; see the notes after the results.", "structure": {"cell": {"a": 5.787, "b": 10.785, "c": 11.81, "alpha": 65.13, "beta": 85.1, "gamma": 82.45}, "sites": [["C", "2i", -0.0008, 0.2437, 0.0518], ["C", "2i", 0.0376, 0.6574, 0.0688], ["C", "2i", 0.0985, 0.5491, 0.7417], ["C", "2i", 0.1062, 0.4541, 0.3291], ["C", "2i", 0.114, 0.3423, 0.4617], ["C", "2i", 0.1214, 0.4388, 0.8723], ["C", "2i", 0.1365, 0.0326, 0.3181], ["C", "2i", 0.1973, 0.2426, 0.1123], ["C", "2i", 0.2387, 0.963, 0.4352], ["C", "2i", 0.249, 0.1439, 0.2385], ["C", "2i", 0.3115, 0.4301, 0.9417], ["C", "2i", 0.3175, 0.3469, 0.5328], ["C", "2i", 0.3262, 0.2394, 0.667], ["C", "2i", 0.4295, 0.021, 0.4468], ["C", "2i", 0.4591, 0.8659, 0.1314], ["C", "2i", 0.4668, 0.7555, 0.2642], ["H", "2i", -0.0149, 0.0019, 0.2927], ["H", "2i", 0.0505, 0.6478, 0.4876], ["H", "2i", 0.0879, 0.6497, 0.7455], ["H", "2i", 0.0977, 0.5546, 0.3325], ["H", "2i", 0.1263, 0.8298, 0.9015], ["H", "2i", 0.1271, 0.2413, 0.4588], ["H", "2i", 0.1917, 0.6555, 0.1157], ["H", "2i", 0.1746, 0.8735, 0.51], ["H", "2i", 0.164, 0.2521, 0.7184], ["H", "2i", 0.2613, 0.5422, 0.6885], ["H", "2i", 0.27, 0.4423, 0.2788], ["H", "2i", 0.3104, 0.4497, 0.5316], ["H", "2i", 0.3356, 0.1367, 0.6678], ["H", "2i", 0.3043, 0.8679, 0.0836], ["H", "2i", 0.3056, 0.7675, 0.3162], ["H", "2i", 0.3877, 0.1497, 0.9238], ["H", "2i", 0.437, 0.5056, 0.9018], ["H", "2i", 0.4813, 0.333, 0.483], ["H", "2i", 0.4574, 0.9674, 0.1312], ["H", "2i", 0.4753, 0.6535, 0.2638], ["N", "2i", 0.3504, 0.3363, 0.057], ["S", "2i", 0.4863, 0.1612, 0.3089]], "relaxed_in": "r²SCAN+rVV10", "starting_structure": "a measured one from the Crystallography Open Database"}, "values": {"electron_mass_mₑ": 2.1, "electron_masses_by_direction_mₑ": {"at 31° from [1−11]": 0.9, "at 9° from [11−1]": 3.1, "at 10° from [011]": "over 50"}, "electron_density_of_states_mass_mₑ": 3.0, "effective_density_of_conduction_states_at_300_K_per_cm3": 1.3e+20, "conduction_bottom_at": "zone-boundary point k = (0.5, 0.5, 0)", "distance_to_the_next_conduction_band_eV": 0.79, "hole_mass_mₑ": 1.8, "hole_masses_by_direction_mₑ": {"along [1−11]": 0.62, "at 26° from a": 31, "at 9° from [011]": "over 50"}, "hole_density_of_states_mass_mₑ": 5.2, "effective_density_of_valence_states_at_300_K_per_cm3": 3e+20, "valence_top_at": "zone-boundary point k = (0.5, 0.5, 0)", "distance_to_the_next_valence_band_eV": 1.06}, "ground_state": {"method": "r²SCAN+rVV10", "program": "dft", "energy_above_hull_meV_per_atom": 115, "magnetic_order": "none"}, "notes_on_the_results": {"notes": ["Electrons, whose edge lies at the zone-boundary point k = (0.5, 0.5, 0): 0.90 mₑ at 31° from [1−11], 3.09 at 9° from [11−1] and 50 at 10° from [011], with a harmonic mean of 2.07. Their density-of-states mass, with all bands and valleys, is 2.99 mₑ. At the edge's own wavevector, the next band lies 0.90 eV higher. Among the states within 0.1 eV of the edge, that vertical distance falls to about 0.79 eV.", "Holes, whose edge lies at the zone-boundary point k = (0.5, 0.5, 0): 0.62 mₑ along [1−11], 30.7 at 26° from a and 120 at 9° from [011], with a harmonic mean of 1.80. Their density-of-states mass, with all bands and valleys, is 5.22 mₑ. At the edge's own wavevector, the next band lies 1.17 eV lower. Among the states within 0.1 eV of the edge, that vertical distance falls to about 1.06 eV.", "The remaining notes are on the crystal's structure and ground state.", "Its volume ends 6% smaller than in the measured structure from which it began. The calculation leaves out thermal and zero-point expansion.", "In our tests on crystals of molecules, so narrow a gap in r²SCAN+rVV10 was typically 25 to 40% narrower than HSE06's, which may itself be too narrow."]}, "run_times": {"this_property": ["r²SCAN+rVV10 single point with band energies, 5 runs (76 atoms, 16 k-points): from 32 s (bands at 43 k-points) to 98 s (bands at 320 k-points) on 16 vCPUs (Intel Xeon), summing to 6.6 min.", "BoltzTraP2, band interpolation and Boltzmann transport (76 atoms, 2 bands, 553 irreducible k-points): 4 s on 4 vCPUs (AMD EPYC).", "Together these used 1.8 vCPU-hours."]}}